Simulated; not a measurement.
{"material": "amorphous SiO₂/largely crystalline HfO₂ with an oxide layer of 50% Tb and 50% W", "family": "dipole layers between amorphous silica and largely crystalline hafnia", "design": {"dopant": "W", "codopant": "Tb", "share": 50}, "added_cations_1e14_per_cm2": {"Tb": 3.63, "W": 3.63}, "method": "Learned potentials made this structure. NEP89 quenched the two films, and PET-MAD relaxed them, and then, with every mass set to 25 u, melted the middle of the stack at 5000 K, held it at 3200 K for 4.5 ps, cooled it to 1400 K in 9 ps and then to 100 K, and relaxed it. r²SCAN in our DFT code at 500 eV (PAW, Γ point, dipole correction) then relaxed it for up to 12 steps, towards 0.12 eV/Å. Atoms tagged 0 stayed where the potentials put them, and those tagged 2 moved as one body. The undoped stacks' and crystalline oxides' values were calculated beforehand in our DFT code, with the same PAW files. A threshold shift is the vacuum step of a blank, which is the same stack with a layer of HfO₂, less this stack's. The learned potential is poor for open 4f shells, so it melted Y in place of Tb, and only the DFT relaxation tells the two apart. There Tb is trivalent, with its 4f electrons held in the core, so their levels are left out of the gap.", "check_against_measurements": "This method missed its check: for six elements, differences between mean shifts were 0.32 V off, where 0.25 was allowed and predicting no change gives 0.44. That supports a large change's direction, and not its size. The other quantities are unchecked. No measured shift was compared for Tb. No measured shift was compared for W.", "limits": "There is no silicon channel, gate metal or fixed charge, and the layer was put at the interface by hand. The potentials have no explicit long-range electrostatics. PET-MAD's energies favour large dipoles more than r²SCAN's do, so it probably exaggerates differences between layers. The slab's free faces can set its gap. The melt's height is fixed by an assumed volume for each oxide, which the added thickness mostly repeats.", "note": "This is one small glass. Its step scatters from glass to glass by 0.6 to 1.2 V, depending on the layer, so only the mean of many is a prediction. A state's shares are as our DFT code divides it among the atoms, and another division would give other shares.", "caution": "Some of these results are doubtful; see the notes after them.", "zero_of_the_shifts": "The blank only adds HfO₂ to HfO₂, which should shift nothing, yet its vacuum step lies 0.26 ± 0.05 V from that of the stack with no layer, for an unknown cause. So the zero of these shifts is unsure by about that much, and those from the blank were mostly more negative than the measured ones. This layer's mean shift is negative from the blank and positive from the stack with no layer, so the calculation doesn't show which way it moves a threshold.", "threshold_shift_of_all_cells_V": {"mean": -0.208, "standard_error": 0.063, "cells": 125, "mean_from_the_stack_with_no_layer": 0.048}, "r2SCAN": {"vacuum_step_hafnia_less_silica_eV": -1.626, "slab_gap_eV": 3.099, "highest_filled_state_shares": {"Si": 0.04, "O": 0.94, "Hf": 0.0, "Tb": 0.02, "W": 0.0}, "lowest_empty_state_shares": {"Si": 0.0, "O": 0.4, "Hf": 0.04, "Tb": 0.02, "W": 0.54}, "threshold_shift_V": -0.286, "largest_force_left_eV_per_angstrom": 0.085, "dopants": {"Tb": {"effective_coordination_number": 5.53, "oxygen_bond_angstrom": 2.272, "share_of_its_oxygens_on_Si": 0.35, "share_of_its_oxygens_on_Hf": 0.5}, "W": {"effective_coordination_number": 4.39, "oxygen_bond_angstrom": 1.826, "share_of_its_oxygens_on_Si": 0.0, "share_of_its_oxygens_on_Hf": 0.58}}, "Si_O_Si_bridges": 45, "oxygens_on_one_Si": 6, "O_O_bonds": 0}, "structure_from_the_learned_potentials": {"cell_angstrom": [10.5, 10.5, 30.0], "elements": "Si Si O O O O Si Si O Si Si Si O O Si O O O O O Si Si Si O Si Si O O Si Si O Si O O O O O Si Si O O O O O O O O O O O Si O Si O O O Si O O O Si O O O O O O O O Si Si O O O O O O O O Hf Hf O Hf Hf O O Hf O O Hf Hf O O O Hf O O O O O O O Hf O O Hf Hf Hf Hf O O Hf Hf O O O Hf Hf O O O O O O Hf O O Hf Hf O O O O Hf O O Hf O O O Hf O Hf O Tb O Tb Tb O O O W O O W O O O O O O W O O O W O O Tb O", "tags": "01010001011101111101010101100000111011110001101110110101101000011001101012222211222222211221121212121111111222211221222111212212121221111122111111111111111111111111111111", "positions_angstrom": [[0.085, 1.847, 6.252], [1.124, 8.21, 9.32], [5.733, 1.923, 8.914], [1.322, 2.234, 11.517], [9.48, 2.924, 5.62], [9.494, 8.159, 6.192], [8.336, 3.964, 6.247], [1.564, 8.511, 12.337], [6.788, 7.422, 5.962], [2.769, 2.994, 11.298], [7.005, 1.63, 9.832], [4.232, 9.407, 13.298], [6.843, 3.628, 5.673], [4.078, 6.422, 11.435], [5.022, 7.682, 11.086], [3.902, 5.459, 13.927], [6.395, 7.165, 11.811], [9.66, 0.703, 11.205], [8.656, 5.58, 6.143], [0.075, 8.714, 12.759], [0.212, 9.227, 6.543], [10.184, 2.228, 11.382], [4.4, 2.756, 8.519], [1.446, 1.254, 16.552], [8.275, 7.118, 6.623], [8.87, 7.43, 9.67], [1.668, 8.838, 10.713], [4.267, 8.167, 5.18], [3.259, 9.254, 5.93], [3.869, 7.798, 8.299], [1.657, 8.867, 5.819], [5.261, 3.991, 5.934], [3.937, 2.208, 12.128], [8.434, 6.156, 10.597], [1.944, 6.947, 12.706], [4.216, 2.88, 5.309], [4.689, 9.098, 11.762], [4.948, 1.912, 13.34], [7.748, 6.248, 12.025], [3.44, 3.138, 9.803], [1.594, 2.156, 5.702], [10.28, 0.24, 6.056], [2.362, 7.375, 8.727], [4.951, 7.915, 9.505], [4.873, 0.344, 13.788], [8.092, 7.309, 8.244], [8.328, 1.455, 8.941], [4.504, 2.638, 14.714], [7.176, 2.993, 10.709], [3.715, 9.208, 7.501], [7.552, 3.221, 12.258], [8.592, 8.828, 10.434], [5.203, 6.975, 5.859], [7.185, 4.789, 12.557], [8.313, 3.641, 7.828], [8.312, 6.842, 13.389], [8.381, 10.15, 11.403], [0.012, 2.103, 7.853], [10.446, 7.14, 9.545], [4.516, 6.73, 7.299], [3.172, 1.799, 5.98], [5.078, 5.465, 5.234], [3.427, 1.845, 7.59], [2.492, 4.446, 11.943], [9.935, 3.235, 10.106], [3.462, 0.288, 5.423], [4.916, 3.97, 7.546], [4.794, 8.274, 14.257], [6.998, 0.348, 10.804], [9.313, 2.744, 8.721], [3.073, 5.821, 12.551], [0.502, 9.185, 8.161], [0.334, 9.658, 20.993], [4.192, 4.365, 23.007], [1.716, 2.61, 24.765], [4.524, 6.114, 24.819], [9.774, 2.607, 24.819], [1.716, 6.112, 24.765], [3.547, 10.126, 16.647], [7.088, 4.319, 17.252], [3.082, 9.611, 23.292], [6.964, 9.613, 24.763], [5.67, 7.86, 24.393], [0.418, 4.357, 24.394], [4.192, 0.862, 23.008], [1.664, 7.862, 22.806], [0.417, 7.858, 24.393], [8.072, 4.147, 19.143], [7.957, 8.018, 19.297], [0.42, 0.858, 24.395], [8.332, 9.61, 23.292], [4.058, 2.887, 17.215], [5.41, 1.095, 18.818], [9.444, 0.859, 23.007], [4.038, 2.594, 19.277], [6.915, 7.858, 22.806], [3.316, 7.478, 19.393], [1.716, 9.61, 24.765], [2.266, 7.692, 16.147], [6.966, 6.113, 24.766], [5.866, 5.082, 15.828], [8.872, 9.166, 17.408], [6.687, 4.313, 20.686], [1.859, 3.194, 18.722], [2.873, 2.59, 21.16], [9.134, 6.112, 19.33], [1.647, 4.253, 20.721], [3.081, 6.114, 23.292], [5.667, 0.861, 24.394], [4.524, 9.611, 24.818], [6.962, 2.61, 24.764], [1.634, 8.014, 20.664], [9.446, 9.671, 19.544], [9.775, 6.108, 24.817], [1.664, 4.361, 22.809], [5.539, 2.67, 20.764], [8.331, 2.608, 23.293], [8.332, 6.109, 23.291], [4.522, 2.614, 24.82], [5.604, 9.539, 20.521], [9.92, 3.099, 17.428], [8.159, 0.876, 19.293], [9.442, 4.357, 23.008], [1.838, 4.022, 15.862], [3.082, 2.613, 23.292], [6.914, 0.86, 22.807], [8.058, 2.644, 21.166], [5.667, 4.362, 24.395], [9.454, 2.561, 19.577], [6.912, 4.362, 22.809], [8.088, 6.07, 21.087], [1.664, 0.863, 22.807], [9.443, 7.86, 23.004], [6.618, 7.871, 20.781], [10.486, 4.728, 19.7], [2.159, 6.146, 21.254], [6.662, 0.866, 20.583], [0.093, 0.881, 19.143], [4.193, 7.863, 23.005], [9.774, 9.608, 24.818], [1.517, 0.854, 20.677], [8.091, 9.625, 21.177], [3.912, 4.311, 15.697], [2.866, 9.601, 21.108], [5.345, 1.178, 16.482], [5.764, 7.306, 18.382], [9.223, 8.714, 14.298], [6.038, 6.617, 14.244], [6.502, 2.333, 13.117], [3.773, 5.721, 17.266], [3.494, 4.684, 19.733], [7.351, 8.224, 17.359], [5.516, 6.133, 20.693], [7.022, 2.522, 16.656], [1.86, 9.296, 16.585], [2.606, 9.472, 13.182], [8.104, 9.87, 12.942], [6.185, 9.574, 17.326], [0.382, 9.554, 15.592], [10.441, 7.578, 19.603], [9.142, 2.889, 12.511], [1.168, 2.866, 17.088], [2.918, 0.937, 19.24], [1.594, 9.189, 18.379], [0.332, 2.566, 21.025], [4.378, 6.087, 18.886], [8.177, 6.202, 17.507], [7.357, 7.829, 15.605], [4.068, 9.674, 18.904], [5.698, 4.487, 18.712]]}, "structure_after_r2SCAN": {"cell_angstrom": [10.5, 10.5, 30.0], "elements": "Si Si O O O O Si Si O Si Si Si O O Si O O O O O Si Si Si O Si Si O O Si Si O Si O O O O O Si Si O O O O O O O O O O O Si O Si O O O Si O O O Si O O O O O O O O Si Si O O O O O O O O Hf Hf O Hf Hf O O Hf O O Hf Hf O O O Hf O O O O O O O Hf O O Hf Hf Hf Hf O O Hf Hf O O O Hf Hf O O O O O O Hf O O Hf Hf O O O O Hf O O Hf O O O Hf O Hf O Tb O Tb Tb O O O W O O W O O O O O O W O O O W O O Tb O", "tags": "01010001011101111101010101100000111011110001101110110101101000011001101012222211222222211221121212121111111222211221222111212212121221111122111111111111111111111111111111", "positions_angstrom": [[0.085, 1.847, 6.252], [1.1, 8.192, 9.307], [5.733, 1.923, 8.914], [1.262, 2.295, 11.533], [9.48, 2.924, 5.62], [9.494, 8.159, 6.192], [8.336, 3.964, 6.247], [1.414, 8.574, 12.332], [6.788, 7.422, 5.962], [2.701, 3.07, 11.269], [6.992, 1.63, 9.835], [4.09, 9.519, 13.286], [6.843, 3.628, 5.673], [3.971, 6.571, 11.528], [4.95, 7.781, 11.121], [3.649, 5.522, 13.942], [6.312, 7.228, 11.832], [9.595, 0.743, 11.256], [8.656, 5.58, 6.143], [-0.06, 8.814, 12.8], [0.212, 9.227, 6.543], [10.119, 2.27, 11.413], [4.4, 2.756, 8.519], [1.048, 1.446, 16.699], [8.275, 7.118, 6.623], [8.849, 7.44, 9.684], [1.562, 8.853, 10.71], [4.267, 8.167, 5.18], [3.259, 9.254, 5.93], [3.869, 7.798, 8.299], [1.657, 8.867, 5.819], [5.261, 3.991, 5.934], [3.856, 2.36, 12.172], [8.39, 6.226, 10.674], [1.746, 7.0, 12.693], [4.216, 2.88, 5.309], [4.628, 9.213, 11.773], [4.823, 2.035, 13.404], [7.646, 6.293, 12.075], [3.424, 3.15, 9.794], [1.594, 2.156, 5.702], [10.28, 0.24, 6.056], [2.362, 7.375, 8.727], [4.913, 7.943, 9.531], [4.685, 0.462, 13.824], [8.092, 7.309, 8.244], [8.327, 1.466, 8.961], [4.343, 2.78, 14.764], [7.118, 2.97, 10.75], [3.715, 9.208, 7.501], [7.466, 3.246, 12.292], [8.603, 8.861, 10.419], [5.203, 6.975, 5.859], [7.09, 4.816, 12.55], [8.313, 3.641, 7.828], [8.155, 6.865, 13.474], [8.331, 10.163, 11.394], [0.012, 2.103, 7.853], [10.421, 7.119, 9.531], [4.516, 6.73, 7.299], [3.172, 1.799, 5.98], [5.078, 5.465, 5.234], [3.427, 1.845, 7.59], [2.387, 4.554, 11.823], [9.883, 3.257, 10.12], [3.462, 0.288, 5.423], [4.916, 3.97, 7.546], [4.598, 8.375, 14.261], [6.955, 0.327, 10.764], [9.313, 2.744, 8.721], [2.901, 5.904, 12.534], [0.502, 9.185, 8.161], [-0.095, 9.868, 21.068], [3.707, 4.59, 23.093], [1.23, 2.835, 24.85], [4.039, 6.34, 24.904], [9.289, 2.833, 24.905], [1.23, 6.338, 24.851], [3.181, 10.347, 16.709], [6.744, 4.524, 17.345], [2.596, 9.837, 23.378], [6.479, 9.839, 24.849], [5.184, 8.086, 24.479], [-0.068, 4.582, 24.48], [3.706, 1.088, 23.094], [1.179, 8.088, 22.892], [-0.068, 8.084, 24.479], [7.662, 4.384, 19.255], [7.503, 8.213, 19.372], [-0.065, 1.083, 24.48], [7.847, 9.836, 23.377], [3.69, 3.042, 17.253], [4.998, 1.294, 18.899], [8.959, 1.085, 23.092], [3.617, 2.814, 19.325], [6.429, 8.084, 22.892], [2.925, 7.652, 19.459], [1.23, 9.835, 24.85], [1.896, 7.927, 16.199], [6.481, 6.339, 24.852], [5.519, 5.237, 15.908], [8.51, 9.335, 17.514], [6.244, 4.532, 20.765], [1.478, 3.435, 18.764], [2.425, 2.812, 21.239], [8.719, 6.334, 19.43], [1.236, 4.484, 20.786], [2.595, 6.34, 23.378], [5.182, 1.086, 24.48], [4.038, 9.836, 24.904], [6.477, 2.835, 24.849], [1.218, 8.226, 20.717], [9.005, 9.878, 19.641], [9.29, 6.334, 24.902], [1.179, 4.587, 22.894], [5.098, 2.892, 20.834], [7.846, 2.833, 23.378], [7.846, 6.334, 23.377], [4.036, 2.84, 24.906], [5.174, 9.749, 20.602], [9.534, 3.36, 17.507], [7.72, 1.09, 19.384], [8.957, 4.582, 23.094], [1.496, 4.155, 15.854], [2.596, 2.839, 23.377], [6.429, 1.086, 22.893], [7.614, 2.859, 21.247], [5.181, 4.588, 24.481], [9.023, 2.774, 19.654], [6.426, 4.588, 22.894], [7.658, 6.298, 21.188], [1.179, 1.089, 22.893], [8.957, 8.085, 23.09], [6.19, 8.09, 20.878], [10.088, 4.966, 19.77], [1.736, 6.372, 21.334], [6.218, 1.086, 20.664], [-0.347, 1.086, 19.234], [3.708, 8.088, 23.091], [9.289, 9.834, 24.904], [1.077, 1.075, 20.754], [7.645, 9.833, 21.264], [3.592, 4.434, 15.732], [2.424, 9.818, 21.181], [5.05, 1.35, 16.567], [5.362, 7.444, 18.311], [9.03, 8.778, 14.33], [5.824, 6.692, 14.261], [6.398, 2.402, 13.189], [3.341, 5.851, 17.302], [3.09, 4.904, 19.813], [6.988, 8.396, 17.396], [5.11, 6.362, 20.714], [6.709, 2.723, 16.79], [1.503, 9.53, 16.653], [2.471, 9.55, 13.129], [7.955, 9.888, 12.916], [5.827, 9.753, 17.363], [0.037, 9.805, 15.651], [10.013, 7.814, 19.684], [9.066, 2.93, 12.542], [0.776, 3.088, 17.138], [2.494, 1.164, 19.33], [1.258, 9.386, 18.457], [-0.102, 2.796, 21.082], [3.986, 6.276, 18.899], [7.827, 6.4, 17.583], [7.059, 7.992, 15.644], [3.636, 9.886, 18.983], [5.293, 4.669, 18.771]]}, "notes_on_the_results": {"known_limit": "Where our DFT code holds a lanthanide's 4f shell in the core, it uses pslibrary's PAW files with an added f projector. That projector was set by agreement with VASP, so a repeat in VASP isn't wholly independent. "}, "run_times": ["melt and quench of 2 cells with the learned potential PET-MAD, 64 runs (170 atoms): 2,822 to 5,839 s each on 4 vCPUs (AMD EPYC, Intel Xeon).", "r²SCAN relaxation in our DFT code, 128 runs (170 atoms): 163 to 1,241 s each on 16 vCPUs (AMD EPYC, Intel Xeon).", "HSE06 single point in our DFT code, 3 runs (170 atoms): 606 to 1,069 s each on 16 vCPUs (AMD EPYC, Intel Xeon)."]}